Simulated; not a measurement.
{"formula": "BaSi2O2N2", "space_group": "Cmc2_1", "property": "Bader charges", "method": {"name": "r²SCAN, with Bader's analysis of the density", "program": "our DFT code", "known_error": "In our tests on over 100 crystals, our DFT code's and VASP's mean charges of an element differed by 0.01 e in the median, and by about 0.3 e at most, in perchlorates, where our DFT code's match a calculation with all the electrons."}, "notes": ["A Bader charge is not an oxidation state: in a salt it's usually smaller, and in an alloy it also counts how the atoms share the space.", "Our own script averages the atoms' charges, and gives any maximum of the density on a bond between two like atoms of a non-metal or metalloid to those atoms.", "The remaining notes are on the crystal's structure and ground state.", "The gap in r²SCAN is typically 20 to 30% too narrow, by our tests."], "values": {"mean_charges_e": {"Ba": 1.62, "Si": 3.23, "O": -1.62, "N": -2.41}, "mean_basin_volumes_Å3": {"Ba": 23.1, "Si": 3.0, "O": 15.8, "N": 16.0}}, "structure": {"cell": {"a": 14.407, "b": 5.333, "c": 4.834}, "sites": [["Ba", "4a", 0, 0.2442, 0], ["Si", "8b", 0.1999, 0.3386, 0.4469], ["O", "8b", 0.0932, 0.2618, 0.5014], ["N", "8b", 0.2207, 0.3676, 0.0927]], "relaxed_in": "r²SCAN", "starting_structure": "a calculated one from the Alexandria database"}, "ground_state": {"method": "r²SCAN", "program": "our DFT code", "energy_above_hull_meV_per_atom": 0, "magnetic_order": "none"}, "run_times": {"this_property": ["Our DFT code, r²SCAN single point with Bader charges (14 atoms, 216 k-points): 34 s on 4 vCPUs (AMD EPYC)."]}}